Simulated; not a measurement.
{"material": "amorphous Hf₂Nb₂O₉ on GaN", "family": "amorphous insulators on GaN and silicon carbide", "design": {"channel": "GaN", "host": "Hf", "guest": "Nb", "share": 0.5, "nitrogen": 0}, "what": "one periodic stack of amorphous Hf₂Nb₂O₉ and GaN(0001), with two interfaces", "formula": "Ga120Hf16Nb16H18N120O81", "method": "Quenched from the melt with the learned potential PET-MAD, and partly relaxed in r²SCAN with the channel's inner planes held. The barriers use this stack's line-up, HSE06 edges for the channel, and dielectric-dependent PBE0 edges for the vibrating glass. The channel is two mirrored halves, whose backs are capped with hydrogen and face each other across a gap.", "check_against_measurements": {"summary": "Barriers for holes were compared with 18 photoemission values from three groups, mostly of simple oxides on GaN. A change of insulator within one group's values was 0.63 eV off, against 1.03 eV for predicting no change, but among the metal oxides alone it was hardly better than predicting no change. Barriers for electrons failed the same check (1.6 eV off, no better than no change), and oxynitrides, the interface's own dipole and the other properties are unchecked.", "properties": {"barrier for holes": {"bar": "missed, with an error in a change of 0.63 eV, where 0.5 was allowed and predicting no change gives 1.03", "least_change_taken_as_resolved": "0.65 eV"}}, "failed": {"barrier for electrons": "an error in a change of 1.63 eV, against a bar of 0.50 and 1.60 for predicting no change"}}, "known_limit": "Against 12 measured cases on GaN and SiC, ten of this method's conduction edges were within about 0.8 eV, as often high as low. MgO's was about 3 eV too low, and that of an oxide of Al and Ti 1.5 eV too high. So a change in the barrier for electrons between insulators was no better than predicting none.", "caveats": ["By our own rule, a cell is partly crystallised if its cations' strongest Bragg peak is over half a perfect crystal's. Glassy ones have 0.15 to 0.4 of it, and some lie between.", "The hybrid's gaps of these glasses can miss those of real films by about 2 eV either way. Silica's is 9.9 eV against a measured 8.9 (Afanas'ev and Stesmans, 2000), and MgO's barriers on GaN are 2.3 eV for holes and 0.1 for electrons, against a measured 1.2 and 2.8 (Supardan and colleagues, 2019)."], "against_photoemission": "This very pair wasn't compared. In the check's HfO₂ on GaN, the barrier for holes is 0.31 eV above the median of 2 series of measurements (whose values span 1.3 eV). This design may miss by another amount.", "quench_ps": 13.8, "partly_crystallised": false, "strongest_bragg_peak_of_the_cations": 0.295, "barriers_ev": {"electrons": 0.942, "holes": 1.393}, "r2scan_gap_at_one_k_point_ev": 2.377, "largest_force_left_ev_angstrom": 0.248, "structure_from_learned_potential": {"lattice_angstrom": [[9.567, 5.524, 0.0], [-9.567, 5.524, 0.0], [0.0, 0.0, 46.519]], "sites_fractional": [["Ga", 0.9997, 0.5042, 0.6043], ["Ga", 0.1673, 0.8392, 0.6039], ["Ga", 0.0013, 0.0054, 0.6022], ["Ga", 0.1678, 0.3375, 0.6039], ["Ga", 0.3329, 0.6688, 0.6023], ["Ga", 0.3346, 0.1706, 0.6044], ["Ga", 0.4982, 0.5002, 0.6015], ["Ga", 0.6663, 0.8374, 0.6023], ["Ga", 0.5017, 0.0083, 0.6014], ["Ga", 0.6692, 0.342, 0.6015], ["Ga", 0.8363, 0.6741, 0.6051], ["Ga", 0.8341, 0.1705, 0.6025], ["N", 0.1672, 0.6719, 0.59], ["N", 0.3323, 0.0027, 0.5894], ["N", 0.1694, 0.1726, 0.5897], ["N", 0.3314, 0.5027, 0.5887], ["N", 0.4977, 0.8368, 0.5892], ["N", 0.4987, 0.3357, 0.5883], ["N", 0.6668, 0.6694, 0.5904], ["N", 0.8337, 0.0027, 0.5888], ["N", 0.6704, 0.1738, 0.5884], ["N", 0.8376, 0.5096, 0.5896], ["N", 0.0024, 0.8389, 0.5893], ["N", 0.0015, 0.3382, 0.5901], ["Ga", 0.1665, 0.6675, 0.5478], ["Ga", 0.3325, 0.0002, 0.5475], ["Ga", 0.1677, 0.1678, 0.5477], ["Ga", 0.3325, 0.4999, 0.547], ["Ga", 0.4994, 0.8335, 0.5472], ["Ga", 0.4993, 0.333, 0.547], ["Ga", 0.6673, 0.667, 0.5478], ["Ga", 0.8336, 0.0004, 0.5471], ["Ga", 0.6676, 0.1678, 0.5469], ["Ga", 0.8345, 0.5019, 0.5477], ["Ga", 0.0004, 0.8337, 0.5476], ["Ga", 0.0006, 0.3344, 0.5478], ["N", 0.0, 0.5, 0.5336], ["N", 0.1667, 0.8333, 0.5336], ["N", 0.0, 0.0, 0.5336], ["N", 0.1667, 0.3333, 0.5336], ["N", 0.3333, 0.6667, 0.5336], ["N", 0.3333, 0.1667, 0.5336], ["N", 0.5, 0.5, 0.5336], ["N", 0.6667, 0.8333, 0.5336], ["N", 0.5, 0.0, 0.5336], ["N", 0.6667, 0.3333, 0.5336], ["N", 0.8333, 0.6667, 0.5336], ["N", 0.8333, 0.1667, 0.5336], ["Ga", 0.0, 0.5, 0.4915], ["Ga", 0.1667, 0.8333, 0.4915], ["Ga", 0.0, 0.0, 0.4915], ["Ga", 0.1667, 0.3333, 0.4915], ["Ga", 0.3333, 0.6667, 0.4915], ["Ga", 0.3333, 0.1667, 0.4915], ["Ga", 0.5, 0.5, 0.4915], ["Ga", 0.6667, 0.8333, 0.4915], ["Ga", 0.5, 0.0, 0.4915], ["Ga", 0.6667, 0.3333, 0.4915], ["Ga", 0.8333, 0.6667, 0.4915], ["Ga", 0.8333, 0.1667, 0.4915], ["N", 0.1667, 0.6667, 0.4777], ["N", 0.3333, 1.0, 0.4777], ["N", 0.1667, 0.1667, 0.4777], ["N", 0.3333, 0.5, 0.4777], ["N", 0.5, 0.8333, 0.4777], ["N", 0.5, 0.3333, 0.4777], ["N", 0.6667, 0.6667, 0.4777], ["N", 0.8333, 1.0, 0.4777], ["N", 0.6667, 0.1667, 0.4777], ["N", 0.8333, 0.5, 0.4777], ["N", 0.0, 0.8333, 0.4777], ["N", 1.0, 0.3333, 0.4777], ["Ga", 0.1667, 0.6667, 0.4357], ["Ga", 0.3333, 1.0, 0.4357], ["Ga", 0.1667, 0.1667, 0.4357], ["Ga", 0.3333, 0.5, 0.4357], ["Ga", 0.5, 0.8333, 0.4357], ["Ga", 0.5, 0.3333, 0.4357], ["Ga", 0.6667, 0.6667, 0.4357], ["Ga", 0.8333, 1.0, 0.4357], ["Ga", 0.6667, 0.1667, 0.4357], ["Ga", 0.8333, 0.5, 0.4357], ["Ga", 0.0, 0.8333, 0.4357], ["Ga", 1.0, 0.3333, 0.4357], ["N", 0.0, 0.5, 0.4219], ["N", 0.1667, 0.8333, 0.4219], ["N", 0.0, 0.0, 0.4219], ["N", 0.1667, 0.3333, 0.4219], ["N", 0.3333, 0.6667, 0.4219], ["N", 0.3333, 0.1667, 0.4219], ["N", 0.5, 0.5, 0.4219], ["N", 0.6667, 0.8333, 0.4219], ["N", 0.5, 0.0, 0.4219], ["N", 0.6667, 0.3333, 0.4219], ["N", 0.8333, 0.6667, 0.4219], ["N", 0.8333, 0.1667, 0.4219], ["Ga", 0.0, 0.5, 0.3798], ["Ga", 0.1667, 0.8333, 0.3798], ["Ga", 0.0, 0.0, 0.3798], ["Ga", 0.1667, 0.3333, 0.3798], ["Ga", 0.3333, 0.6667, 0.3798], ["Ga", 0.3333, 0.1667, 0.3798], ["Ga", 0.5, 0.5, 0.3798], ["Ga", 0.6667, 0.8333, 0.3798], ["Ga", 0.5, 0.0, 0.3798], ["Ga", 0.6667, 0.3333, 0.3798], ["Ga", 0.8333, 0.6667, 0.3798], ["Ga", 0.8333, 0.1667, 0.3798], ["N", 0.1667, 0.6667, 0.3661], ["N", 0.3333, 1.0, 0.3661], ["N", 0.1667, 0.1667, 0.3661], ["N", 0.3333, 0.5, 0.3661], ["N", 0.5, 0.8333, 0.3661], ["N", 0.5, 0.3333, 0.3661], ["N", 0.6667, 0.6667, 0.3661], ["N", 0.8333, 1.0, 0.3661], ["N", 0.6667, 0.1667, 0.3661], ["N", 0.8333, 0.5, 0.3661], ["N", 0.0, 0.8333, 0.3661], ["N", 1.0, 0.3333, 0.3661], ["H", 0.3333, 1.0, 0.3441], ["H", 0.1667, 0.1667, 0.3441], ["H", 0.3333, 0.5, 0.3441], ["H", 0.5, 0.8333, 0.3441], ["H", 0.6667, 0.6667, 0.3441], ["H", 0.6667, 0.1667, 0.3441], ["H", 0.8333, 0.5, 0.3441], ["H", 0.0, 0.8333, 0.3441], ["H", 1.0, 0.3333, 0.3441], ["Ga", 0.0014, 0.5012, 0.0001], ["Ga", 0.1691, 0.8322, 0.0004], ["Ga", 0.0019, 0.0046, 0.0009], ["Ga", 0.1693, 0.3346, 0.0002], ["Ga", 0.3326, 0.6645, 0.0005], ["Ga", 0.3317, 0.167, 0.9994], ["Ga", 0.5014, 0.5031, 0.9992], ["Ga", 0.6665, 0.8351, 0.002], ["Ga", 0.5013, 0.0035, 0.0005], ["Ga", 0.6664, 0.3313, 0.9991], ["Ga", 0.8307, 0.6667, 0.9987], ["Ga", 0.8326, 0.1665, 0.0017], ["N", 0.1673, 0.6666, 0.0147], ["N", 0.3326, 0.0011, 0.014], ["N", 0.1686, 0.169, 0.0147], ["N", 0.3355, 0.5002, 0.0143], ["N", 0.4981, 0.8341, 0.0135], ["N", 0.4999, 0.335, 0.0123], ["N", 0.6666, 0.6671, 0.0142], ["N", 0.8338, 0.0, 0.0146], ["N", 0.6665, 0.1673, 0.0152], ["N", 0.8332, 0.5014, 0.0126], ["N", 0.0001, 0.8334, 0.012], ["N", 0.002, 0.3346, 0.0134], ["Ga", 0.167, 0.6667, 0.0561], ["Ga", 0.3334, 0.0004, 0.0557], ["Ga", 0.1676, 0.1673, 0.0561], ["Ga", 0.3339, 0.4999, 0.0558], ["Ga", 0.4993, 0.8335, 0.0557], ["Ga", 0.5001, 0.3336, 0.055], ["Ga", 0.6665, 0.666, 0.0558], ["Ga", 0.8336, 0.0001, 0.0563], ["Ga", 0.6664, 0.1668, 0.0563], ["Ga", 0.8331, 0.5001, 0.0551], ["Ga", 0.9999, 0.833, 0.0551], ["Ga", 0.0008, 0.3338, 0.0557], ["N", 0.0, 0.5, 0.0696], ["N", 0.1667, 0.8333, 0.0696], ["N", 0.0, 0.0, 0.0696], ["N", 0.1667, 0.3333, 0.0696], ["N", 0.3333, 0.6667, 0.0696], ["N", 0.3333, 0.1667, 0.0696], ["N", 0.5, 0.5, 0.0696], ["N", 0.6667, 0.8333, 0.0696], ["N", 0.5, 0.0, 0.0696], ["N", 0.6667, 0.3333, 0.0696], ["N", 0.8333, 0.6667, 0.0696], ["N", 0.8333, 0.1667, 0.0696], ["Ga", 0.0, 0.5, 0.1117], ["Ga", 0.1667, 0.8333, 0.1117], ["Ga", 0.0, 0.0, 0.1117], ["Ga", 0.1667, 0.3333, 0.1117], ["Ga", 0.3333, 0.6667, 0.1117], ["Ga", 0.3333, 0.1667, 0.1117], ["Ga", 0.5, 0.5, 0.1117], ["Ga", 0.6667, 0.8333, 0.1117], ["Ga", 0.5, 0.0, 0.1117], ["Ga", 0.6667, 0.3333, 0.1117], ["Ga", 0.8333, 0.6667, 0.1117], ["Ga", 0.8333, 0.1667, 0.1117], ["N", 0.1667, 0.6667, 0.1254], ["N", 0.3333, 1.0, 0.1254], ["N", 0.1667, 0.1667, 0.1254], ["N", 0.3333, 0.5, 0.1254], ["N", 0.5, 0.8333, 0.1254], ["N", 0.5, 0.3333, 0.1254], ["N", 0.6667, 0.6667, 0.1254], ["N", 0.8333, 1.0, 0.1254], ["N", 0.6667, 0.1667, 0.1254], ["N", 0.8333, 0.5, 0.1254], ["N", 0.0, 0.8333, 0.1254], ["N", 1.0, 0.3333, 0.1254], ["Ga", 0.1667, 0.6667, 0.1675], ["Ga", 0.3333, 1.0, 0.1675], ["Ga", 0.1667, 0.1667, 0.1675], ["Ga", 0.3333, 0.5, 0.1675], ["Ga", 0.5, 0.8333, 0.1675], ["Ga", 0.5, 0.3333, 0.1675], ["Ga", 0.6667, 0.6667, 0.1675], ["Ga", 0.8333, 1.0, 0.1675], ["Ga", 0.6667, 0.1667, 0.1675], ["Ga", 0.8333, 0.5, 0.1675], ["Ga", 0.0, 0.8333, 0.1675], ["Ga", 1.0, 0.3333, 0.1675], ["N", 0.0, 0.5, 0.1813], ["N", 0.1667, 0.8333, 0.1813], ["N", 0.0, 0.0, 0.1813], ["N", 0.1667, 0.3333, 0.1813], ["N", 0.3333, 0.6667, 0.1813], ["N", 0.3333, 0.1667, 0.1813], ["N", 0.5, 0.5, 0.1813], ["N", 0.6667, 0.8333, 0.1813], ["N", 0.5, 0.0, 0.1813], ["N", 0.6667, 0.3333, 0.1813], ["N", 0.8333, 0.6667, 0.1813], ["N", 0.8333, 0.1667, 0.1813], ["Ga", 0.0, 0.5, 0.2233], ["Ga", 0.1667, 0.8333, 0.2233], ["Ga", 0.0, 0.0, 0.2233], ["Ga", 0.1667, 0.3333, 0.2233], ["Ga", 0.3333, 0.6667, 0.2233], ["Ga", 0.3333, 0.1667, 0.2233], ["Ga", 0.5, 0.5, 0.2233], ["Ga", 0.6667, 0.8333, 0.2233], ["Ga", 0.5, 0.0, 0.2233], ["Ga", 0.6667, 0.3333, 0.2233], ["Ga", 0.8333, 0.6667, 0.2233], ["Ga", 0.8333, 0.1667, 0.2233], ["N", 0.1667, 0.6667, 0.2371], ["N", 0.3333, 1.0, 0.2371], ["N", 0.1667, 0.1667, 0.2371], ["N", 0.3333, 0.5, 0.2371], ["N", 0.5, 0.8333, 0.2371], ["N", 0.5, 0.3333, 0.2371], ["N", 0.6667, 0.6667, 0.2371], ["N", 0.8333, 1.0, 0.2371], ["N", 0.6667, 0.1667, 0.2371], ["N", 0.8333, 0.5, 0.2371], ["N", 0.0, 0.8333, 0.2371], ["N", 1.0, 0.3333, 0.2371], ["H", 0.3333, 1.0, 0.259], ["H", 0.1667, 0.1667, 0.259], ["H", 0.3333, 0.5, 0.259], ["H", 0.5, 0.8333, 0.259], ["H", 0.6667, 0.6667, 0.259], ["H", 0.6667, 0.1667, 0.259], ["H", 0.8333, 0.5, 0.259], ["H", 0.0, 0.8333, 0.259], ["H", 1.0, 0.3333, 0.259], ["O", 0.1649, 0.3382, 0.6454], ["O", 0.307, 0.3353, 0.915], ["Hf", 0.8021, 0.2671, 0.7177], ["Hf", 0.5277, 0.2288, 0.6641], ["O", 0.0209, 0.0917, 0.8123], ["Hf", 0.9778, 0.4975, 0.778], ["O", 0.0307, 0.532, 0.961], ["O", 0.3799, 0.8496, 0.8116], ["O", 0.9314, 0.9737, 0.7581], ["O", 0.249, 0.6035, 0.697], ["O", 0.3835, 0.558, 0.7422], ["Nb", 0.6418, 0.9984, 0.6642], ["O", 0.3477, 0.1301, 0.8606], ["O", 0.0152, 0.5213, 0.6437], ["O", 0.5777, 0.7877, 0.8523], ["O", 0.0209, 0.0507, 0.9625], ["O", 0.0216, 0.039, 0.6964], ["O", 0.4946, 0.6031, 0.6918], ["O", 0.8221, 0.863, 0.913], ["Nb", 0.1938, 0.7885, 0.8322], ["O", 0.415, 0.8113, 0.7479], ["O", 0.51, 0.6597, 0.9119], ["O", 0.3355, 0.8355, 0.9159], ["O", 0.6818, 0.0209, 0.9132], ["O", 0.4875, 0.9574, 0.8666], ["Hf", 0.9974, 0.1754, 0.6679], ["O", 0.7999, 0.6737, 0.9592], ["Hf", 0.3614, 0.6951, 0.7842], ["Hf", 0.5968, 0.966, 0.8275], ["Nb", 0.6857, 0.7169, 0.9368], ["O", 0.9599, 0.9603, 0.8683], ["O", 0.1824, 0.5621, 0.7646], ["O", 0.7814, 0.1064, 0.8553], ["Hf", 0.9987, 0.8624, 0.6677], ["O", 0.8596, 0.7244, 0.6433], ["O", 0.6217, 0.5462, 0.8006], ["O", 0.8205, 0.321, 0.9134], ["O", 0.2697, 0.3753, 0.7012], ["Nb", 0.4726, 0.7436, 0.7179], ["Nb", 0.1655, 0.6586, 0.9363], ["O", 0.4011, 0.5805, 0.8125], ["O", 0.1988, 0.824, 0.9607], ["O", 0.79, 0.423, 0.8014], ["Nb", 0.998, 0.9319, 0.8292], ["O", 0.6475, 0.8676, 0.6407], ["Hf", 0.9751, 0.8122, 0.8957], ["Hf", 0.1514, 0.6658, 0.6665], ["O", 0.8192, 0.7989, 0.8197], ["O", 0.7074, 0.3053, 0.7492], ["Hf", 0.8046, 0.2854, 0.8291], ["O", 0.5306, 0.0511, 0.6407], ["Hf", 0.3435, 0.0073, 0.9359], ["O", 0.5076, 0.1392, 0.9107], ["O", 0.0073, 0.3128, 0.698], ["O", 0.8329, 0.1209, 0.7402], ["Nb", 0.3379, 0.5046, 0.666], ["Nb", 0.1564, 0.4311, 0.7299], ["Hf", 0.8389, 0.0421, 0.8902], ["O", 0.4893, 0.8674, 0.6878], ["Nb", 0.3449, 0.4967, 0.934], ["O", 0.5017, 0.0258, 0.9612], ["Hf", 0.4191, 0.7666, 0.8861], ["O", 0.8114, 0.1598, 0.9629], ["O", 0.6633, 0.827, 0.962], ["O", 0.0501, 0.7908, 0.8578], ["O", 0.9682, 0.3338, 0.7986], ["O", 0.201, 0.338, 0.9607], ["O", 0.4526, 0.488, 0.6404], ["O", 0.151, 0.9905, 0.917], ["O", 0.2586, 0.7083, 0.8602], ["O", 0.6601, 0.5504, 0.7324], ["O", 0.6594, 0.8259, 0.728], ["Hf", 0.9337, 0.147, 0.7801], ["O", 0.0384, 0.6606, 0.9089], ["O", 0.6455, 0.164, 0.6886], ["O", 0.6723, 0.3375, 0.8658], ["O", 0.1116, 0.2873, 0.7538], ["O", 0.8837, 0.6017, 0.7567], ["O", 0.4572, 0.3431, 0.7566], ["O", 0.4852, 0.3269, 0.696], ["O", 0.8055, 0.4575, 0.6985], ["O", 0.0139, 0.022, 0.6421], ["O", 0.8377, 0.1575, 0.6423], ["O", 0.8517, 0.7835, 0.7026], ["O", 0.7991, 0.6274, 0.8952], ["O", 0.6675, 0.3078, 0.9606], ["Nb", 0.8605, 0.619, 0.7165], ["Nb", 0.5966, 0.6831, 0.8177], ["O", 0.5074, 0.5343, 0.9587], ["O", 0.1572, 0.8332, 0.6452], ["O", 0.0423, 0.7216, 0.6951], ["O", 0.7991, 0.0408, 0.689], ["O", 0.3118, 0.6306, 0.9613], ["Nb", 0.5098, 0.1497, 0.8678], ["Hf", 0.6645, 0.44, 0.7701], ["Hf", 0.8485, 0.4732, 0.8874], ["O", 0.3072, 0.1429, 0.9598], ["O", 0.7562, 0.0924, 0.8011], ["O", 0.5902, 0.8148, 0.7937], ["O", 0.6645, 0.3656, 0.6398], ["O", 0.353, 0.1643, 0.6429], ["O", 0.0179, 0.1677, 0.9099], ["Nb", 0.8571, 0.9596, 0.7229], ["O", 0.1015, 0.6481, 0.8071], ["O", 0.5853, 0.1451, 0.8281], ["O", 0.155, 0.9244, 0.8132], ["Nb", 0.6924, 0.1782, 0.9379], ["Nb", 0.1463, 0.1569, 0.9343], ["Nb", 0.4599, 0.4324, 0.7232], ["O", 0.3115, 0.6438, 0.6433], ["O", 0.9375, 0.4374, 0.8551], ["O", 0.9799, 0.438, 0.7365], ["O", 0.2455, 0.5694, 0.9104]]}, "structure_after_r2scan": {"lattice_angstrom": [[9.567, 5.524, 0.0], [-9.567, 5.524, 0.0], [0.0, 0.0, 46.519]], "sites_fractional": [["Ga", 0.9985, 0.4997, 0.6041], ["Ga", 0.167, 0.8349, 0.604], ["Ga", 0.001, 0.0009, 0.6023], ["Ga", 0.1662, 0.3329, 0.6038], ["Ga", 0.332, 0.664, 0.6025], ["Ga", 0.3343, 0.1663, 0.6042], ["Ga", 0.4972, 0.4963, 0.6014], ["Ga", 0.6659, 0.8335, 0.6019], ["Ga", 0.5005, 0.0029, 0.6012], ["Ga", 0.6684, 0.3375, 0.6018], ["Ga", 0.8352, 0.67, 0.6049], ["Ga", 0.8329, 0.1657, 0.6031], ["N", 0.1666, 0.6678, 0.59], ["N", 0.3318, 0.9984, 0.5892], ["N", 0.1687, 0.1688, 0.5898], ["N", 0.3302, 0.4985, 0.5886], ["N", 0.497, 0.8324, 0.5891], ["N", 0.4987, 0.3324, 0.5883], ["N", 0.666, 0.6656, 0.5902], ["N", 0.8336, 0.9993, 0.5888], ["N", 0.6695, 0.1693, 0.5887], ["N", 0.8363, 0.5053, 0.5897], ["N", 0.0022, 0.8349, 0.5894], ["N", 0.9999, 0.3338, 0.5901], ["Ga", 0.1665, 0.6672, 0.5479], ["Ga", 0.3325, 0.9996, 0.5475], ["Ga", 0.1676, 0.1674, 0.5477], ["Ga", 0.3323, 0.4995, 0.5471], ["Ga", 0.4992, 0.833, 0.5472], ["Ga", 0.4994, 0.3326, 0.5471], ["Ga", 0.6672, 0.6664, 0.5477], ["Ga", 0.8338, 0.0003, 0.5472], ["Ga", 0.6676, 0.1674, 0.5471], ["Ga", 0.8343, 0.5014, 0.5477], ["Ga", 0.0005, 0.8334, 0.5476], ["Ga", 0.0002, 0.3336, 0.5479], ["N", 0.0, 0.5, 0.5336], ["N", 0.1667, 0.8333, 0.5336], ["N", 0.0, 0.0, 0.5336], ["N", 0.1667, 0.3333, 0.5336], ["N", 0.3333, 0.6667, 0.5336], ["N", 0.3333, 0.1667, 0.5336], ["N", 0.5, 0.5, 0.5336], ["N", 0.6667, 0.8333, 0.5336], ["N", 0.5, 0.0, 0.5336], ["N", 0.6667, 0.3333, 0.5336], ["N", 0.8333, 0.6667, 0.5336], ["N", 0.8333, 0.1667, 0.5336], ["Ga", 0.0, 0.5, 0.4915], ["Ga", 0.1667, 0.8333, 0.4915], ["Ga", 0.0, 0.0, 0.4915], ["Ga", 0.1667, 0.3333, 0.4915], ["Ga", 0.3333, 0.6667, 0.4915], ["Ga", 0.3333, 0.1667, 0.4915], ["Ga", 0.5, 0.5, 0.4915], ["Ga", 0.6667, 0.8333, 0.4915], ["Ga", 0.5, 0.0, 0.4915], ["Ga", 0.6667, 0.3333, 0.4915], ["Ga", 0.8333, 0.6667, 0.4915], ["Ga", 0.8333, 0.1667, 0.4915], ["N", 0.1667, 0.6667, 0.4777], ["N", 0.3333, 1.0, 0.4777], ["N", 0.1667, 0.1667, 0.4777], ["N", 0.3333, 0.5, 0.4777], ["N", 0.5, 0.8333, 0.4777], ["N", 0.5, 0.3333, 0.4777], ["N", 0.6667, 0.6667, 0.4777], ["N", 0.8333, 1.0, 0.4777], ["N", 0.6667, 0.1667, 0.4777], ["N", 0.8333, 0.5, 0.4777], ["N", 0.0, 0.8333, 0.4777], ["N", 1.0, 0.3333, 0.4777], ["Ga", 0.1667, 0.6667, 0.4357], ["Ga", 0.3333, 1.0, 0.4357], ["Ga", 0.1667, 0.1667, 0.4357], ["Ga", 0.3333, 0.5, 0.4357], ["Ga", 0.5, 0.8333, 0.4357], ["Ga", 0.5, 0.3333, 0.4357], ["Ga", 0.6667, 0.6667, 0.4357], ["Ga", 0.8333, 1.0, 0.4357], ["Ga", 0.6667, 0.1667, 0.4357], ["Ga", 0.8333, 0.5, 0.4357], ["Ga", 0.0, 0.8333, 0.4357], ["Ga", 1.0, 0.3333, 0.4357], ["N", 0.0, 0.5, 0.4219], ["N", 0.1667, 0.8333, 0.4219], ["N", 0.0, 0.0, 0.4219], ["N", 0.1667, 0.3333, 0.4219], ["N", 0.3333, 0.6667, 0.4219], ["N", 0.3333, 0.1667, 0.4219], ["N", 0.5, 0.5, 0.4219], ["N", 0.6667, 0.8333, 0.4219], ["N", 0.5, 0.0, 0.4219], ["N", 0.6667, 0.3333, 0.4219], ["N", 0.8333, 0.6667, 0.4219], ["N", 0.8333, 0.1667, 0.4219], ["Ga", 0.0, 0.5, 0.3798], ["Ga", 0.1667, 0.8333, 0.3798], ["Ga", 0.0, 0.0, 0.3798], ["Ga", 0.1667, 0.3333, 0.3798], ["Ga", 0.3333, 0.6667, 0.3798], ["Ga", 0.3333, 0.1667, 0.3798], ["Ga", 0.5, 0.5, 0.3798], ["Ga", 0.6667, 0.8333, 0.3798], ["Ga", 0.5, 0.0, 0.3798], ["Ga", 0.6667, 0.3333, 0.3798], ["Ga", 0.8333, 0.6667, 0.3798], ["Ga", 0.8333, 0.1667, 0.3798], ["N", 0.1667, 0.6667, 0.3661], ["N", 0.3333, 1.0, 0.3661], ["N", 0.1667, 0.1667, 0.3661], ["N", 0.3333, 0.5, 0.3661], ["N", 0.5, 0.8333, 0.3661], ["N", 0.5, 0.3333, 0.3661], ["N", 0.6667, 0.6667, 0.3661], ["N", 0.8333, 1.0, 0.3661], ["N", 0.6667, 0.1667, 0.3661], ["N", 0.8333, 0.5, 0.3661], ["N", 0.0, 0.8333, 0.3661], ["N", 1.0, 0.3333, 0.3661], ["H", 0.3333, 1.0, 0.3441], ["H", 0.1667, 0.1667, 0.3441], ["H", 0.3333, 0.5, 0.3441], ["H", 0.5, 0.8333, 0.3441], ["H", 0.6667, 0.6667, 0.3441], ["H", 0.6667, 0.1667, 0.3441], ["H", 0.8333, 0.5, 0.3441], ["H", 0.0, 0.8333, 0.3441], ["H", 1.0, 0.3333, 0.3441], ["Ga", 0.0009, 0.4991, 0.9998], ["Ga", 0.1691, 0.8298, 0.0008], ["Ga", 0.0017, 0.0034, 0.0008], ["Ga", 0.1696, 0.333, 0.0004], ["Ga", 0.3317, 0.6621, 0.0005], ["Ga", 0.3318, 0.1648, 0.9994], ["Ga", 0.5015, 0.5016, 0.9997], ["Ga", 0.666, 0.8338, 0.002], ["Ga", 0.5014, 0.0021, 0.0005], ["Ga", 0.6651, 0.3296, 0.9989], ["Ga", 0.8304, 0.6652, 0.9988], ["Ga", 0.8332, 0.167, 0.0016], ["N", 0.1667, 0.664, 0.0147], ["N", 0.3331, 0.9996, 0.014], ["N", 0.1688, 0.1673, 0.0146], ["N", 0.3356, 0.4987, 0.0145], ["N", 0.4975, 0.8325, 0.0134], ["N", 0.4991, 0.3332, 0.0125], ["N", 0.6668, 0.6665, 0.0143], ["N", 0.8336, 0.9997, 0.0143], ["N", 0.6664, 0.1661, 0.0151], ["N", 0.8328, 0.4996, 0.0124], ["N", 0.0003, 0.8324, 0.0121], ["N", 0.0028, 0.3338, 0.0135], ["Ga", 0.1667, 0.6662, 0.0561], ["Ga", 0.3335, 0.0004, 0.0557], ["Ga", 0.1676, 0.1672, 0.056], ["Ga", 0.3338, 0.4997, 0.0559], ["Ga", 0.4991, 0.8333, 0.0557], ["Ga", 0.4998, 0.3333, 0.055], ["Ga", 0.6666, 0.6661, 0.056], ["Ga", 0.8336, 0.0003, 0.0561], ["Ga", 0.6663, 0.1668, 0.0562], ["Ga", 0.8331, 0.4998, 0.055], ["Ga", 0.9998, 0.8329, 0.0552], ["Ga", 0.0009, 0.3339, 0.0557], ["N", 0.0, 0.5, 0.0696], ["N", 0.1667, 0.8333, 0.0696], ["N", 0.0, 0.0, 0.0696], ["N", 0.1667, 0.3333, 0.0696], ["N", 0.3333, 0.6667, 0.0696], ["N", 0.3333, 0.1667, 0.0696], ["N", 0.5, 0.5, 0.0696], ["N", 0.6667, 0.8333, 0.0696], ["N", 0.5, 0.0, 0.0696], ["N", 0.6667, 0.3333, 0.0696], ["N", 0.8333, 0.6667, 0.0696], ["N", 0.8333, 0.1667, 0.0696], ["Ga", 0.0, 0.5, 0.1117], ["Ga", 0.1667, 0.8333, 0.1117], ["Ga", 0.0, 0.0, 0.1117], ["Ga", 0.1667, 0.3333, 0.1117], ["Ga", 0.3333, 0.6667, 0.1117], ["Ga", 0.3333, 0.1667, 0.1117], ["Ga", 0.5, 0.5, 0.1117], ["Ga", 0.6667, 0.8333, 0.1117], ["Ga", 0.5, 0.0, 0.1117], ["Ga", 0.6667, 0.3333, 0.1117], ["Ga", 0.8333, 0.6667, 0.1117], ["Ga", 0.8333, 0.1667, 0.1117], ["N", 0.1667, 0.6667, 0.1254], ["N", 0.3333, 1.0, 0.1254], ["N", 0.1667, 0.1667, 0.1254], ["N", 0.3333, 0.5, 0.1254], ["N", 0.5, 0.8333, 0.1254], ["N", 0.5, 0.3333, 0.1254], ["N", 0.6667, 0.6667, 0.1254], ["N", 0.8333, 1.0, 0.1254], ["N", 0.6667, 0.1667, 0.1254], ["N", 0.8333, 0.5, 0.1254], ["N", 0.0, 0.8333, 0.1254], ["N", 1.0, 0.3333, 0.1254], ["Ga", 0.1667, 0.6667, 0.1675], ["Ga", 0.3333, 1.0, 0.1675], ["Ga", 0.1667, 0.1667, 0.1675], ["Ga", 0.3333, 0.5, 0.1675], ["Ga", 0.5, 0.8333, 0.1675], ["Ga", 0.5, 0.3333, 0.1675], ["Ga", 0.6667, 0.6667, 0.1675], ["Ga", 0.8333, 1.0, 0.1675], ["Ga", 0.6667, 0.1667, 0.1675], ["Ga", 0.8333, 0.5, 0.1675], ["Ga", 0.0, 0.8333, 0.1675], ["Ga", 1.0, 0.3333, 0.1675], ["N", 0.0, 0.5, 0.1813], ["N", 0.1667, 0.8333, 0.1813], ["N", 0.0, 0.0, 0.1813], ["N", 0.1667, 0.3333, 0.1813], ["N", 0.3333, 0.6667, 0.1813], ["N", 0.3333, 0.1667, 0.1813], ["N", 0.5, 0.5, 0.1813], ["N", 0.6667, 0.8333, 0.1813], ["N", 0.5, 0.0, 0.1813], ["N", 0.6667, 0.3333, 0.1813], ["N", 0.8333, 0.6667, 0.1813], ["N", 0.8333, 0.1667, 0.1813], ["Ga", 0.0, 0.5, 0.2233], ["Ga", 0.1667, 0.8333, 0.2233], ["Ga", 0.0, 0.0, 0.2233], ["Ga", 0.1667, 0.3333, 0.2233], ["Ga", 0.3333, 0.6667, 0.2233], ["Ga", 0.3333, 0.1667, 0.2233], ["Ga", 0.5, 0.5, 0.2233], ["Ga", 0.6667, 0.8333, 0.2233], ["Ga", 0.5, 0.0, 0.2233], ["Ga", 0.6667, 0.3333, 0.2233], ["Ga", 0.8333, 0.6667, 0.2233], ["Ga", 0.8333, 0.1667, 0.2233], ["N", 0.1667, 0.6667, 0.2371], ["N", 0.3333, 1.0, 0.2371], ["N", 0.1667, 0.1667, 0.2371], ["N", 0.3333, 0.5, 0.2371], ["N", 0.5, 0.8333, 0.2371], ["N", 0.5, 0.3333, 0.2371], ["N", 0.6667, 0.6667, 0.2371], ["N", 0.8333, 1.0, 0.2371], ["N", 0.6667, 0.1667, 0.2371], ["N", 0.8333, 0.5, 0.2371], ["N", 0.0, 0.8333, 0.2371], ["N", 1.0, 0.3333, 0.2371], ["H", 0.3333, 1.0, 0.259], ["H", 0.1667, 0.1667, 0.259], ["H", 0.3333, 0.5, 0.259], ["H", 0.5, 0.8333, 0.259], ["H", 0.6667, 0.6667, 0.259], ["H", 0.6667, 0.1667, 0.259], ["H", 0.8333, 0.5, 0.259], ["H", 0.0, 0.8333, 0.259], ["H", 1.0, 0.3333, 0.259], ["O", 0.1597, 0.327, 0.645], ["O", 0.3114, 0.3284, 0.9158], ["Hf", 0.7935, 0.245, 0.7187], ["Hf", 0.5245, 0.2102, 0.6636], ["O", 0.0161, 0.0702, 0.812], ["Hf", 0.9948, 0.4959, 0.7796], ["O", 0.0277, 0.5221, 0.9606], ["O", 0.3955, 0.8647, 0.8134], ["O", 0.9351, 0.9579, 0.7575], ["O", 0.2435, 0.5823, 0.6966], ["O", 0.3794, 0.5337, 0.7402], ["Nb", 0.6367, 0.9802, 0.6651], ["O", 0.311, 0.0101, 0.8518], ["O", 0.0141, 0.5121, 0.6435], ["O", 0.5583, 0.7527, 0.8514], ["O", 0.0194, 0.0447, 0.9622], ["O", 0.019, 0.0231, 0.6965], ["O", 0.493, 0.5847, 0.6913], ["O", 0.8228, 0.8576, 0.9135], ["Nb", 0.209, 0.8118, 0.8328], ["O", 0.4093, 0.7911, 0.7485], ["O", 0.5086, 0.6504, 0.9124], ["O", 0.3416, 0.8233, 0.9168], ["O", 0.6975, 0.0284, 0.9146], ["O", 0.5149, 0.9462, 0.8689], ["Hf", 0.995, 0.1614, 0.6679], ["O", 0.7979, 0.6696, 0.9594], ["Hf", 0.3439, 0.6919, 0.7867], ["Hf", 0.6066, 0.9466, 0.8278], ["Nb", 0.6844, 0.7138, 0.9373], ["O", 0.956, 0.949, 0.8677], ["O", 0.1851, 0.5506, 0.761], ["O", 0.7937, 0.0898, 0.8541], ["Hf", 0.9973, 0.8488, 0.6678], ["O", 0.8586, 0.7124, 0.6433], ["O", 0.6124, 0.5199, 0.8008], ["O", 0.7829, 0.3129, 0.9111], ["O", 0.2658, 0.3547, 0.6998], ["Nb", 0.47, 0.7213, 0.7193], ["Nb", 0.1633, 0.6484, 0.9359], ["O", 0.3787, 0.5573, 0.8098], ["O", 0.2013, 0.816, 0.9617], ["O", 0.7942, 0.3973, 0.7986], ["Nb", 0.976, 0.9026, 0.8281], ["O", 0.6471, 0.8551, 0.6405], ["Hf", 0.9742, 0.8049, 0.8952], ["Hf", 0.1515, 0.6541, 0.6663], ["O", 0.7937, 0.7797, 0.82], ["O", 0.6817, 0.2739, 0.7472], ["Hf", 0.8172, 0.2617, 0.8259], ["O", 0.5253, 0.032, 0.6409], ["Hf", 0.3347, 0.9895, 0.9363], ["O", 0.4867, 0.1115, 0.9082], ["O", 0.0039, 0.2981, 0.6984], ["O", 0.8305, 0.1004, 0.7405], ["Nb", 0.3347, 0.4905, 0.666], ["Nb", 0.1514, 0.4111, 0.7294], ["Hf", 0.8474, 0.0364, 0.8909], ["O", 0.4887, 0.8456, 0.6885], ["Nb", 0.345, 0.4894, 0.9349], ["O", 0.5023, 0.0207, 0.9609], ["Hf", 0.4109, 0.7468, 0.8856], ["O", 0.8182, 0.1738, 0.9628], ["O", 0.6619, 0.8254, 0.9621], ["O", 0.042, 0.7816, 0.8563], ["O", 0.9859, 0.3246, 0.7991], ["O", 0.2021, 0.333, 0.961], ["O", 0.4486, 0.4749, 0.64], ["O", 0.154, 0.9892, 0.916], ["O", 0.2537, 0.7101, 0.8604], ["O", 0.6608, 0.5291, 0.7314], ["O", 0.657, 0.8031, 0.7291], ["Hf", 0.9442, 0.1344, 0.7785], ["O", 0.0569, 0.6886, 0.9115], ["O", 0.6407, 0.144, 0.6884], ["O", 0.582, 0.312, 0.8682], ["O", 0.1201, 0.2683, 0.753], ["O", 0.8885, 0.5828, 0.7564], ["O", 0.4553, 0.3271, 0.7563], ["O", 0.4813, 0.3042, 0.6958], ["O", 0.8159, 0.4408, 0.6989], ["O", 0.0117, 0.0099, 0.6421], ["O", 0.8361, 0.1452, 0.6426], ["O", 0.8507, 0.7665, 0.7027], ["O", 0.7931, 0.6221, 0.8951], ["O", 0.6551, 0.3008, 0.9606], ["Nb", 0.8602, 0.6013, 0.7164], ["Nb", 0.5717, 0.6499, 0.8164], ["O", 0.5077, 0.5296, 0.9593], ["O", 0.1566, 0.8227, 0.6453], ["O", 0.0421, 0.7077, 0.6951], ["O", 0.7965, 0.0234, 0.6893], ["O", 0.3122, 0.6234, 0.9616], ["Nb", 0.489, 0.1111, 0.8662], ["Hf", 0.6642, 0.4195, 0.7689], ["Hf", 0.7704, 0.4369, 0.8834], ["O", 0.3057, 0.1336, 0.9599], ["O", 0.7608, 0.0758, 0.7998], ["O", 0.5761, 0.7936, 0.794], ["O", 0.6632, 0.3499, 0.6404], ["O", 0.3516, 0.1527, 0.6424], ["O", 0.0261, 0.1669, 0.9095], ["Nb", 0.8547, 0.9408, 0.7227], ["O", 0.1478, 0.6559, 0.8049], ["O", 0.6005, 0.1363, 0.8314], ["O", 0.1121, 0.8761, 0.8074], ["Nb", 0.6853, 0.1705, 0.9385], ["Nb", 0.15, 0.1512, 0.9347], ["Nb", 0.456, 0.4117, 0.7225], ["O", 0.3105, 0.6342, 0.6431], ["O", 0.8827, 0.4113, 0.855], ["O", 0.9672, 0.3987, 0.7411], ["O", 0.2401, 0.5549, 0.9103]]}, "definitions": "The barrier for holes is the channel's valence edge less the insulator's, and that for electrons is the insulator's conduction edge less the channel's. By our own rule, the glass's valence edge passes over one filled level for every 20 anions, which in oxides usually puts it 0.2 to 0.7 eV under the highest, and with nitrogen can put it further. Its conduction edge passes over up to as many empty levels that are spread over fewer than ten atoms.", "run_times": ["r²SCAN and HSE06 on the channel's crystal (4 atoms): 11 s on 16 vCPUs (Intel Xeon).", "melt, quench and vibrations of the glass with PET-MAD, 6 runs (104 atoms): 812 to 905 s each on 4 vCPUs (Intel Xeon).", "r²SCAN relaxation of the glass in the DFT code, 6 runs (104 atoms): 256 to 833 s each on 16 vCPUs (AMD EPYC, Intel Xeon).", "levels of the glass in the DFT code, once with HSE06 and twice with dielectric-dependent PBE0, 6 runs (104 atoms): 394 to 778 s each on 16 vCPUs (AMD EPYC, Intel Xeon).", "melt and quench of the insulator on the channel with PET-MAD, 10 runs (281 atoms): 867 to 1,239 s each on 16 vCPUs (AMD EPYC, Intel Xeon).", "r²SCAN relaxation of the stack in the DFT code, 10 runs (371 atoms): 460 to 1,117 s each on 16 vCPUs (AMD EPYC, Intel Xeon)."]}